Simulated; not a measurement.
{"material": "amorphous Al₀.₇Sc₀.₃O₁.₂₉N₀.₁₄ on GaN", "family": "amorphous insulators on GaN and silicon carbide", "design": {"channel": "GaN", "host": "Al", "guest": "Sc", "share": 0.3, "nitrogen": 0.1}, "what": "one periodic stack of amorphous Al₀.₇Sc₀.₃O₁.₂₉N₀.₁₄ and GaN(0001), with two interfaces", "formula": "Al35Ga120Sc15H18N128O72", "method": "Quenched from the melt with the learned potential PET-MAD, and partly relaxed in r²SCAN with the channel's inner planes held. The barriers use this stack's line-up, HSE06 edges for the channel, and dielectric-dependent PBE0 edges for the vibrating glass. The channel is two mirrored halves, whose backs are capped with hydrogen and face each other across a gap.", "check_against_measurements": {"summary": "Barriers for holes were compared with 18 photoemission values from three groups, mostly of simple oxides on GaN. A change of insulator within one group's values was 0.63 eV off, against 1.03 eV for predicting no change, but among the metal oxides alone it was hardly better than predicting no change. Barriers for electrons failed the same check (1.6 eV off, no better than no change), and oxynitrides, the interface's own dipole and the other properties are unchecked.", "properties": {"barrier for holes": {"bar": "missed, with an error in a change of 0.63 eV, where 0.5 was allowed and predicting no change gives 1.03", "least_change_taken_as_resolved": "0.65 eV"}}, "failed": {"barrier for electrons": "an error in a change of 1.63 eV, against a bar of 0.50 and 1.60 for predicting no change"}}, "known_limit": "Against 12 measured cases on GaN and SiC, ten of this method's conduction edges were within about 0.8 eV, as often high as low. MgO's was about 3 eV too low, and that of an oxide of Al and Ti 1.5 eV too high. So a change in the barrier for electrons between insulators was no better than predicting none.", "caveats": ["By our own rule, a cell is partly crystallised if its cations' strongest Bragg peak is over half a perfect crystal's. Glassy ones have 0.15 to 0.4 of it, and some lie between.", "The hybrid's gaps of these glasses can miss those of real films by about 2 eV either way. Silica's is 9.9 eV against a measured 8.9 (Afanas'ev and Stesmans, 2000), and MgO's barriers on GaN are 2.3 eV for holes and 0.1 for electrons, against a measured 1.2 and 2.8 (Supardan and colleagues, 2019)."], "against_photoemission": "This very pair wasn't compared. In the check's Al₂O₃ on GaN, the insulator's conduction edge over the channel's valence edge is 0.13 eV above the median of 3 series of measurements (whose values span 0.8 eV), and the barrier for holes is within 0.1 eV of the median of 2 series of measurements (whose values span 0.8 eV). Nitrogen moves the valence edge, and this design may miss by another amount.", "quench_ps": 13.8, "partly_crystallised": false, "strongest_bragg_peak_of_the_cations": 0.335, "barriers_ev": {"electrons": 2.157, "holes": 0.661}, "r2scan_gap_at_one_k_point_ev": 1.432, "largest_force_left_ev_angstrom": 0.082, "structure_from_learned_potential": {"lattice_angstrom": [[9.567, 5.524, 0.0], [-9.567, 5.524, 0.0], [0.0, 0.0, 45.843]], "sites_fractional": [["Ga", 0.0038, 0.4989, 0.6133], ["Ga", 0.1719, 0.8332, 0.6099], ["Ga", 0.0045, 0.0013, 0.6098], ["Ga", 0.1712, 0.333, 0.6114], ["Ga", 0.3311, 0.6607, 0.6153], ["Ga", 0.3341, 0.1667, 0.6111], ["Ga", 0.5035, 0.5009, 0.6115], ["Ga", 0.6711, 0.8321, 0.6131], ["Ga", 0.5047, 0.9997, 0.6137], ["Ga", 0.6667, 0.328, 0.6128], ["Ga", 0.8388, 0.6682, 0.6112], ["Ga", 0.8332, 0.1638, 0.6089], ["N", 0.1701, 0.6649, 0.5981], ["N", 0.3398, 0.0021, 0.5982], ["N", 0.1704, 0.1685, 0.5968], ["N", 0.3355, 0.5005, 0.5984], ["N", 0.4997, 0.8286, 0.6004], ["N", 0.5026, 0.3329, 0.5986], ["N", 0.6702, 0.6666, 0.5982], ["N", 0.8342, 0.9962, 0.5971], ["N", 0.6662, 0.1631, 0.5972], ["N", 0.8341, 0.4969, 0.5989], ["N", 0.0058, 0.8354, 0.5968], ["N", 0.0033, 0.3325, 0.5978], ["Ga", 0.1674, 0.6658, 0.5556], ["Ga", 0.3349, 0.0006, 0.5554], ["Ga", 0.1673, 0.1673, 0.5547], ["Ga", 0.3334, 0.5008, 0.5556], ["Ga", 0.4995, 0.8323, 0.5567], ["Ga", 0.5008, 0.3334, 0.5556], ["Ga", 0.6672, 0.667, 0.5555], ["Ga", 0.8329, 0.9989, 0.5548], ["Ga", 0.6658, 0.1659, 0.5551], ["Ga", 0.8334, 0.4992, 0.556], ["Ga", 0.0008, 0.8335, 0.5547], ["Ga", 0.0009, 0.3339, 0.5553], ["N", 0.0, 0.5, 0.5414], ["N", 0.1667, 0.8333, 0.5414], ["N", 0.0, 0.0, 0.5414], ["N", 0.1667, 0.3333, 0.5414], ["N", 0.3333, 0.6667, 0.5414], ["N", 0.3333, 0.1667, 0.5414], ["N", 0.5, 0.5, 0.5414], ["N", 0.6667, 0.8333, 0.5414], ["N", 0.5, 0.0, 0.5414], ["N", 0.6667, 0.3333, 0.5414], ["N", 0.8333, 0.6667, 0.5414], ["N", 0.8333, 0.1667, 0.5414], ["Ga", 0.0, 0.5, 0.4987], ["Ga", 0.1667, 0.8333, 0.4987], ["Ga", 0.0, 0.0, 0.4987], ["Ga", 0.1667, 0.3333, 0.4987], ["Ga", 0.3333, 0.6667, 0.4987], ["Ga", 0.3333, 0.1667, 0.4987], ["Ga", 0.5, 0.5, 0.4987], ["Ga", 0.6667, 0.8333, 0.4987], ["Ga", 0.5, 0.0, 0.4987], ["Ga", 0.6667, 0.3333, 0.4987], ["Ga", 0.8333, 0.6667, 0.4987], ["Ga", 0.8333, 0.1667, 0.4987], ["N", 0.1667, 0.6667, 0.4848], ["N", 0.3333, 1.0, 0.4848], ["N", 0.1667, 0.1667, 0.4848], ["N", 0.3333, 0.5, 0.4848], ["N", 0.5, 0.8333, 0.4848], ["N", 0.5, 0.3333, 0.4848], ["N", 0.6667, 0.6667, 0.4848], ["N", 0.8333, 1.0, 0.4848], ["N", 0.6667, 0.1667, 0.4848], ["N", 0.8333, 0.5, 0.4848], ["N", 0.0, 0.8333, 0.4848], ["N", 1.0, 0.3333, 0.4848], ["Ga", 0.1667, 0.6667, 0.4421], ["Ga", 0.3333, 1.0, 0.4421], ["Ga", 0.1667, 0.1667, 0.4421], ["Ga", 0.3333, 0.5, 0.4421], ["Ga", 0.5, 0.8333, 0.4421], ["Ga", 0.5, 0.3333, 0.4421], ["Ga", 0.6667, 0.6667, 0.4421], ["Ga", 0.8333, 1.0, 0.4421], ["Ga", 0.6667, 0.1667, 0.4421], ["Ga", 0.8333, 0.5, 0.4421], ["Ga", 0.0, 0.8333, 0.4421], ["Ga", 1.0, 0.3333, 0.4421], ["N", 0.0, 0.5, 0.4281], ["N", 0.1667, 0.8333, 0.4281], ["N", 0.0, 0.0, 0.4281], ["N", 0.1667, 0.3333, 0.4281], ["N", 0.3333, 0.6667, 0.4281], ["N", 0.3333, 0.1667, 0.4281], ["N", 0.5, 0.5, 0.4281], ["N", 0.6667, 0.8333, 0.4281], ["N", 0.5, 0.0, 0.4281], ["N", 0.6667, 0.3333, 0.4281], ["N", 0.8333, 0.6667, 0.4281], ["N", 0.8333, 0.1667, 0.4281], ["Ga", 0.0, 0.5, 0.3854], ["Ga", 0.1667, 0.8333, 0.3854], ["Ga", 0.0, 0.0, 0.3854], ["Ga", 0.1667, 0.3333, 0.3854], ["Ga", 0.3333, 0.6667, 0.3854], ["Ga", 0.3333, 0.1667, 0.3854], ["Ga", 0.5, 0.5, 0.3854], ["Ga", 0.6667, 0.8333, 0.3854], ["Ga", 0.5, 0.0, 0.3854], ["Ga", 0.6667, 0.3333, 0.3854], ["Ga", 0.8333, 0.6667, 0.3854], ["Ga", 0.8333, 0.1667, 0.3854], ["N", 0.1667, 0.6667, 0.3715], ["N", 0.3333, 1.0, 0.3715], ["N", 0.1667, 0.1667, 0.3715], ["N", 0.3333, 0.5, 0.3715], ["N", 0.5, 0.8333, 0.3715], ["N", 0.5, 0.3333, 0.3715], ["N", 0.6667, 0.6667, 0.3715], ["N", 0.8333, 1.0, 0.3715], ["N", 0.6667, 0.1667, 0.3715], ["N", 0.8333, 0.5, 0.3715], ["N", 0.0, 0.8333, 0.3715], ["N", 1.0, 0.3333, 0.3715], ["H", 0.3333, 1.0, 0.3492], ["H", 0.1667, 0.1667, 0.3492], ["H", 0.3333, 0.5, 0.3492], ["H", 0.5, 0.8333, 0.3492], ["H", 0.6667, 0.6667, 0.3492], ["H", 0.6667, 0.1667, 0.3492], ["H", 0.8333, 0.5, 0.3492], ["H", 0.0, 0.8333, 0.3492], ["H", 1.0, 0.3333, 0.3492], ["Ga", 0.9962, 0.4972, 0.001], ["Ga", 0.1628, 0.8326, 0.0011], ["Ga", 0.9965, 0.9977, 0.0021], ["Ga", 0.1626, 0.3319, 0.0019], ["Ga", 0.3351, 0.6645, 0.0004], ["Ga", 0.3317, 0.1642, 0.0013], ["Ga", 0.4961, 0.4905, 0.0008], ["Ga", 0.6663, 0.836, 0.0009], ["Ga", 0.4908, 0.9913, 0.9987], ["Ga", 0.6572, 0.321, 0.9989], ["Ga", 0.8324, 0.6625, 0.9983], ["Ga", 0.8314, 0.1675, 0.9962], ["N", 0.1662, 0.6644, 0.0128], ["N", 0.3314, 0.9972, 0.0149], ["N", 0.165, 0.1658, 0.0139], ["N", 0.3318, 0.4975, 0.0147], ["N", 0.4974, 0.8309, 0.0143], ["N", 0.4986, 0.3285, 0.0154], ["N", 0.6646, 0.6643, 0.0116], ["N", 0.8313, 0.0033, 0.0143], ["N", 0.6616, 0.1566, 0.0123], ["N", 0.8267, 0.4941, 0.0135], ["N", 0.9935, 0.828, 0.0147], ["N", 0.9945, 0.3297, 0.0142], ["Ga", 0.1669, 0.6664, 0.0564], ["Ga", 0.3339, 0.9999, 0.057], ["Ga", 0.1669, 0.1666, 0.0569], ["Ga", 0.3335, 0.4999, 0.057], ["Ga", 0.4997, 0.8337, 0.0568], ["Ga", 0.5006, 0.3327, 0.0572], ["Ga", 0.6671, 0.6665, 0.0559], ["Ga", 0.833, 0.0015, 0.0566], ["Ga", 0.6664, 0.1651, 0.0556], ["Ga", 0.8319, 0.4993, 0.0562], ["Ga", 0.9988, 0.8322, 0.0569], ["Ga", 0.9982, 0.332, 0.0567], ["N", 0.0, 0.5, 0.0706], ["N", 0.1667, 0.8333, 0.0706], ["N", 0.0, 0.0, 0.0706], ["N", 0.1667, 0.3333, 0.0706], ["N", 0.3333, 0.6667, 0.0706], ["N", 0.3333, 0.1667, 0.0706], ["N", 0.5, 0.5, 0.0706], ["N", 0.6667, 0.8333, 0.0706], ["N", 0.5, 0.0, 0.0706], ["N", 0.6667, 0.3333, 0.0706], ["N", 0.8333, 0.6667, 0.0706], ["N", 0.8333, 0.1667, 0.0706], ["Ga", 0.0, 0.5, 0.1133], ["Ga", 0.1667, 0.8333, 0.1133], ["Ga", 0.0, 0.0, 0.1133], ["Ga", 0.1667, 0.3333, 0.1133], ["Ga", 0.3333, 0.6667, 0.1133], ["Ga", 0.3333, 0.1667, 0.1133], ["Ga", 0.5, 0.5, 0.1133], ["Ga", 0.6667, 0.8333, 0.1133], ["Ga", 0.5, 0.0, 0.1133], ["Ga", 0.6667, 0.3333, 0.1133], ["Ga", 0.8333, 0.6667, 0.1133], ["Ga", 0.8333, 0.1667, 0.1133], ["N", 0.1667, 0.6667, 0.1273], ["N", 0.3333, 1.0, 0.1273], ["N", 0.1667, 0.1667, 0.1273], ["N", 0.3333, 0.5, 0.1273], ["N", 0.5, 0.8333, 0.1273], ["N", 0.5, 0.3333, 0.1273], ["N", 0.6667, 0.6667, 0.1273], ["N", 0.8333, 1.0, 0.1273], ["N", 0.6667, 0.1667, 0.1273], ["N", 0.8333, 0.5, 0.1273], ["N", 0.0, 0.8333, 0.1273], ["N", 1.0, 0.3333, 0.1273], ["Ga", 0.1667, 0.6667, 0.17], ["Ga", 0.3333, 1.0, 0.17], ["Ga", 0.1667, 0.1667, 0.17], ["Ga", 0.3333, 0.5, 0.17], ["Ga", 0.5, 0.8333, 0.17], ["Ga", 0.5, 0.3333, 0.17], ["Ga", 0.6667, 0.6667, 0.17], ["Ga", 0.8333, 1.0, 0.17], ["Ga", 0.6667, 0.1667, 0.17], ["Ga", 0.8333, 0.5, 0.17], ["Ga", 0.0, 0.8333, 0.17], ["Ga", 1.0, 0.3333, 0.17], ["N", 0.0, 0.5, 0.1839], ["N", 0.1667, 0.8333, 0.1839], ["N", 0.0, 0.0, 0.1839], ["N", 0.1667, 0.3333, 0.1839], ["N", 0.3333, 0.6667, 0.1839], ["N", 0.3333, 0.1667, 0.1839], ["N", 0.5, 0.5, 0.1839], ["N", 0.6667, 0.8333, 0.1839], ["N", 0.5, 0.0, 0.1839], ["N", 0.6667, 0.3333, 0.1839], ["N", 0.8333, 0.6667, 0.1839], ["N", 0.8333, 0.1667, 0.1839], ["Ga", 0.0, 0.5, 0.2266], ["Ga", 0.1667, 0.8333, 0.2266], ["Ga", 0.0, 0.0, 0.2266], ["Ga", 0.1667, 0.3333, 0.2266], ["Ga", 0.3333, 0.6667, 0.2266], ["Ga", 0.3333, 0.1667, 0.2266], ["Ga", 0.5, 0.5, 0.2266], ["Ga", 0.6667, 0.8333, 0.2266], ["Ga", 0.5, 0.0, 0.2266], ["Ga", 0.6667, 0.3333, 0.2266], ["Ga", 0.8333, 0.6667, 0.2266], ["Ga", 0.8333, 0.1667, 0.2266], ["N", 0.1667, 0.6667, 0.2406], ["N", 0.3333, 1.0, 0.2406], ["N", 0.1667, 0.1667, 0.2406], ["N", 0.3333, 0.5, 0.2406], ["N", 0.5, 0.8333, 0.2406], ["N", 0.5, 0.3333, 0.2406], ["N", 0.6667, 0.6667, 0.2406], ["N", 0.8333, 1.0, 0.2406], ["N", 0.6667, 0.1667, 0.2406], ["N", 0.8333, 0.5, 0.2406], ["N", 0.0, 0.8333, 0.2406], ["N", 1.0, 0.3333, 0.2406], ["H", 0.3333, 1.0, 0.2628], ["H", 0.1667, 0.1667, 0.2628], ["H", 0.3333, 0.5, 0.2628], ["H", 0.5, 0.8333, 0.2628], ["H", 0.6667, 0.6667, 0.2628], ["H", 0.6667, 0.1667, 0.2628], ["H", 0.8333, 0.5, 0.2628], ["H", 0.0, 0.8333, 0.2628], ["H", 1.0, 0.3333, 0.2628], ["O", 0.5846, 0.1627, 0.7626], ["Al", 0.6833, 0.9621, 0.8262], ["Al", 0.0874, 0.0776, 0.8501], ["O", 0.0441, 0.386, 0.8036], ["O", 0.3388, 0.4796, 0.9106], ["O", 0.7906, 0.4069, 0.7964], ["O", 0.1526, 0.9045, 0.7715], ["O", 0.6433, 0.0375, 0.9123], ["O", 0.5455, 0.3363, 0.6963], ["O", 0.8588, 0.9172, 0.915], ["O", 0.7097, 0.6606, 0.697], ["O", 0.3486, 0.1578, 0.9615], ["O", 0.0147, 0.6998, 0.8214], ["O", 0.9267, 0.3953, 0.8535], ["N", 0.7921, 0.3992, 0.9092], ["O", 0.3732, 0.8896, 0.7468], ["N", 0.6508, 0.3137, 0.9575], ["O", 0.6065, 0.5201, 0.7982], ["Al", 0.8178, 0.4775, 0.9465], ["O", 0.0258, 0.593, 0.7639], ["Al", 0.012, 0.3529, 0.943], ["O", 0.1709, 0.515, 0.7123], ["O", 0.9989, 0.084, 0.7651], ["Sc", 0.9645, 0.1715, 0.7307], ["Al", 0.6932, 0.4782, 0.89], ["O", 0.6795, 0.4973, 0.7466], ["Al", 0.7191, 0.1815, 0.7388], ["Al", 0.5261, 0.1673, 0.6808], ["Al", 0.4733, 0.9843, 0.7756], ["O", 0.7412, 0.0364, 0.7437], ["O", 0.0209, 0.0276, 0.65], ["O", 0.1894, 0.8433, 0.6507], ["Sc", 0.5345, 0.6621, 0.6821], ["Al", 0.023, 0.5319, 0.7264], ["Al", 0.8309, 0.0044, 0.9437], ["O", 0.8824, 0.7612, 0.7779], ["Sc", 0.8683, 0.8462, 0.6782], ["Al", 0.9893, 0.1611, 0.666], ["O", 0.9981, 0.2931, 0.69], ["O", 0.0487, 0.2175, 0.8558], ["O", 0.3763, 0.2288, 0.7879], ["Al", 0.7018, 0.2057, 0.9297], ["O", 0.7816, 0.9101, 0.8012], ["N", 0.1142, 0.0613, 0.8116], ["O", 0.9709, 0.4757, 0.9603], ["Al", 0.6793, 0.8954, 0.7686], ["O", 0.0572, 0.8933, 0.6942], ["O", 0.3129, 0.637, 0.6571], ["Al", 0.2704, 0.4603, 0.7329], ["O", 0.4418, 0.943, 0.9574], ["O", 0.6875, 0.8345, 0.6541], ["O", 0.9678, 0.9876, 0.9627], ["O", 0.1631, 0.3723, 0.9616], ["Al", 0.9503, 0.9483, 0.7904], ["O", 0.4933, 0.5017, 0.6516], ["Al", 0.3322, 0.4888, 0.9479], ["O", 0.279, 0.4893, 0.7705], ["O", 0.7859, 0.1407, 0.8247], ["Al", 0.294, 0.0515, 0.8859], ["O", 0.6318, 0.7355, 0.7543], ["Al", 0.9339, 0.4112, 0.7783], ["Sc", 0.0136, 0.6752, 0.6728], ["Al", 0.4864, 0.3011, 0.9399], ["O", 0.7121, 0.6561, 0.8897], ["O", 0.6596, 0.2881, 0.6523], ["O", 0.3966, 0.4927, 0.7056], ["Al", 0.9575, 0.4641, 0.8888], ["Sc", 0.3825, 0.3457, 0.6775], ["O", 0.8529, 0.6496, 0.957], ["Al", 0.2578, 0.0434, 0.7973], ["O", 0.2772, 0.3951, 0.823], ["O", 0.2541, 0.8998, 0.8601], ["O", 0.6674, 0.8807, 0.9611], ["O", 0.4502, 0.5218, 0.8624], ["Al", 0.5205, 0.5838, 0.8974], ["O", 0.2595, 0.179, 0.8691], ["Al", 0.3542, 0.8527, 0.8343], ["Sc", 0.3552, 0.834, 0.6814], ["Sc", 0.2429, 0.3682, 0.8729], ["O", 0.4337, 0.1328, 0.9131], ["O", 0.6722, 0.166, 0.7006], ["O", 0.8793, 0.0293, 0.6946], ["Sc", 0.5976, 0.3442, 0.7764], ["O", 0.1697, 0.3258, 0.6534], ["Sc", 0.8476, 0.5038, 0.8347], ["Al", 0.206, 0.9952, 0.6707], ["O", 0.1803, 0.9509, 0.9141], ["Al", 0.2373, 0.5202, 0.806], ["O", 0.9752, 0.6269, 0.8768], ["O", 0.8757, 0.7037, 0.6502], ["Al", 0.507, 0.8299, 0.9424], ["N", 0.9916, 0.8988, 0.8642], ["O", 0.5174, 0.825, 0.697], ["O", 0.8352, 0.1541, 0.6493], ["Al", 0.026, 0.7334, 0.7835], ["O", 0.5245, 0.7608, 0.9074], ["N", 0.3517, 0.0224, 0.6953], ["Sc", 0.2213, 0.9012, 0.7295], ["O", 0.3818, 0.6627, 0.9602], ["O", 0.5418, 0.4274, 0.911], ["Al", 0.1497, 0.4688, 0.6728], ["Al", 0.6962, 0.5001, 0.7083], ["O", 0.1604, 0.8665, 0.9626], ["O", 0.2793, 0.6782, 0.8225], ["Al", 0.0627, 0.787, 0.8569], ["Al", 0.823, 0.8393, 0.88], ["O", 0.5185, 0.9191, 0.8511], ["Sc", 0.1911, 0.2533, 0.7814], ["O", 0.6585, 0.4327, 0.8527], ["N", 0.8501, 0.182, 0.9525], ["O", 0.4495, 0.4376, 0.962], ["Sc", 0.48, 0.4258, 0.8304], ["O", 0.3722, 0.9809, 0.8069], ["O", 0.5151, 0.9973, 0.6546], ["O", 0.0601, 0.4077, 0.9069], ["O", 0.8658, 0.5074, 0.7022], ["O", 0.1372, 0.7138, 0.7084], ["Al", 0.5999, 0.9141, 0.8839], ["Al", 0.7, 0.642, 0.7692], ["Sc", 0.8413, 0.3324, 0.6744], ["Sc", 0.9978, 0.8565, 0.9363], ["N", 0.902, 0.33, 0.7428], ["O", 0.1825, 0.2762, 0.7357], ["O", 0.7256, 0.9032, 0.8617], ["O", 0.3179, 0.1621, 0.6521], ["Al", 0.9458, 0.268, 0.8348], ["Al", 0.3149, 0.9997, 0.9427], ["O", 0.566, 0.916, 0.7931], ["Sc", 0.6796, 0.9913, 0.68], ["N", 0.0145, 0.5004, 0.6544]]}, "structure_after_r2scan": {"lattice_angstrom": [[9.567, 5.524, 0.0], [-9.567, 5.524, 0.0], [0.0, 0.0, 45.843]], "sites_fractional": [["Ga", 0.005, 0.5014, 0.6135], ["Ga", 0.1735, 0.8359, 0.6102], ["Ga", 0.0047, 0.0037, 0.6099], ["Ga", 0.172, 0.3346, 0.6116], ["Ga", 0.3324, 0.6629, 0.6153], ["Ga", 0.3347, 0.1688, 0.6114], ["Ga", 0.5044, 0.5027, 0.6118], ["Ga", 0.6725, 0.8343, 0.6132], ["Ga", 0.506, 0.001, 0.6138], ["Ga", 0.6675, 0.3294, 0.6131], ["Ga", 0.8406, 0.6708, 0.6115], ["Ga", 0.8343, 0.1661, 0.6092], ["N", 0.1716, 0.6676, 0.5982], ["N", 0.3414, 0.0046, 0.5984], ["N", 0.1714, 0.1705, 0.5968], ["N", 0.3365, 0.5021, 0.5985], ["N", 0.501, 0.8302, 0.6003], ["N", 0.5035, 0.3347, 0.5988], ["N", 0.6715, 0.6685, 0.5984], ["N", 0.8347, 0.9985, 0.5971], ["N", 0.6672, 0.165, 0.5973], ["N", 0.8349, 0.4988, 0.5991], ["N", 0.0076, 0.8381, 0.5969], ["N", 0.0045, 0.3345, 0.5978], ["Ga", 0.1676, 0.6662, 0.5558], ["Ga", 0.3351, 0.0009, 0.5556], ["Ga", 0.1675, 0.1676, 0.5548], ["Ga", 0.3335, 0.5009, 0.5558], ["Ga", 0.4995, 0.8324, 0.5567], ["Ga", 0.5008, 0.3336, 0.5558], ["Ga", 0.6674, 0.6672, 0.5557], ["Ga", 0.8329, 0.9991, 0.555], ["Ga", 0.6659, 0.1662, 0.5552], ["Ga", 0.8335, 0.4994, 0.5562], ["Ga", 0.001, 0.8339, 0.5549], ["Ga", 0.0011, 0.3341, 0.5554], ["N", 0.0, 0.5, 0.5414], ["N", 0.1667, 0.8333, 0.5414], ["N", 0.0, 0.0, 0.5414], ["N", 0.1667, 0.3333, 0.5414], ["N", 0.3333, 0.6667, 0.5414], ["N", 0.3333, 0.1667, 0.5414], ["N", 0.5, 0.5, 0.5414], ["N", 0.6667, 0.8333, 0.5414], ["N", 0.5, 0.0, 0.5414], ["N", 0.6667, 0.3333, 0.5414], ["N", 0.8333, 0.6667, 0.5414], ["N", 0.8333, 0.1667, 0.5414], ["Ga", 0.0, 0.5, 0.4987], ["Ga", 0.1667, 0.8333, 0.4987], ["Ga", 0.0, 0.0, 0.4987], ["Ga", 0.1667, 0.3333, 0.4987], ["Ga", 0.3333, 0.6667, 0.4987], ["Ga", 0.3333, 0.1667, 0.4987], ["Ga", 0.5, 0.5, 0.4987], ["Ga", 0.6667, 0.8333, 0.4987], ["Ga", 0.5, 0.0, 0.4987], ["Ga", 0.6667, 0.3333, 0.4987], ["Ga", 0.8333, 0.6667, 0.4987], ["Ga", 0.8333, 0.1667, 0.4987], ["N", 0.1667, 0.6667, 0.4848], ["N", 0.3333, 1.0, 0.4848], ["N", 0.1667, 0.1667, 0.4848], ["N", 0.3333, 0.5, 0.4848], ["N", 0.5, 0.8333, 0.4848], ["N", 0.5, 0.3333, 0.4848], ["N", 0.6667, 0.6667, 0.4848], ["N", 0.8333, 1.0, 0.4848], ["N", 0.6667, 0.1667, 0.4848], ["N", 0.8333, 0.5, 0.4848], ["N", 0.0, 0.8333, 0.4848], ["N", 1.0, 0.3333, 0.4848], ["Ga", 0.1667, 0.6667, 0.4421], ["Ga", 0.3333, 1.0, 0.4421], ["Ga", 0.1667, 0.1667, 0.4421], ["Ga", 0.3333, 0.5, 0.4421], ["Ga", 0.5, 0.8333, 0.4421], ["Ga", 0.5, 0.3333, 0.4421], ["Ga", 0.6667, 0.6667, 0.4421], ["Ga", 0.8333, 1.0, 0.4421], ["Ga", 0.6667, 0.1667, 0.4421], ["Ga", 0.8333, 0.5, 0.4421], ["Ga", 0.0, 0.8333, 0.4421], ["Ga", 1.0, 0.3333, 0.4421], ["N", 0.0, 0.5, 0.4281], ["N", 0.1667, 0.8333, 0.4281], ["N", 0.0, 0.0, 0.4281], ["N", 0.1667, 0.3333, 0.4281], ["N", 0.3333, 0.6667, 0.4281], ["N", 0.3333, 0.1667, 0.4281], ["N", 0.5, 0.5, 0.4281], ["N", 0.6667, 0.8333, 0.4281], ["N", 0.5, 0.0, 0.4281], ["N", 0.6667, 0.3333, 0.4281], ["N", 0.8333, 0.6667, 0.4281], ["N", 0.8333, 0.1667, 0.4281], ["Ga", 0.0, 0.5, 0.3854], ["Ga", 0.1667, 0.8333, 0.3854], ["Ga", 0.0, 0.0, 0.3854], ["Ga", 0.1667, 0.3333, 0.3854], ["Ga", 0.3333, 0.6667, 0.3854], ["Ga", 0.3333, 0.1667, 0.3854], ["Ga", 0.5, 0.5, 0.3854], ["Ga", 0.6667, 0.8333, 0.3854], ["Ga", 0.5, 0.0, 0.3854], ["Ga", 0.6667, 0.3333, 0.3854], ["Ga", 0.8333, 0.6667, 0.3854], ["Ga", 0.8333, 0.1667, 0.3854], ["N", 0.1667, 0.6667, 0.3715], ["N", 0.3333, 1.0, 0.3715], ["N", 0.1667, 0.1667, 0.3715], ["N", 0.3333, 0.5, 0.3715], ["N", 0.5, 0.8333, 0.3715], ["N", 0.5, 0.3333, 0.3715], ["N", 0.6667, 0.6667, 0.3715], ["N", 0.8333, 1.0, 0.3715], ["N", 0.6667, 0.1667, 0.3715], ["N", 0.8333, 0.5, 0.3715], ["N", 0.0, 0.8333, 0.3715], ["N", 1.0, 0.3333, 0.3715], ["H", 0.3333, 1.0, 0.3492], ["H", 0.1667, 0.1667, 0.3492], ["H", 0.3333, 0.5, 0.3492], ["H", 0.5, 0.8333, 0.3492], ["H", 0.6667, 0.6667, 0.3492], ["H", 0.6667, 0.1667, 0.3492], ["H", 0.8333, 0.5, 0.3492], ["H", 0.0, 0.8333, 0.3492], ["H", 1.0, 0.3333, 0.3492], ["Ga", 0.9952, 0.4992, 0.0009], ["Ga", 0.1621, 0.8351, 0.0008], ["Ga", 0.9959, 0.9995, 0.0019], ["Ga", 0.1619, 0.3343, 0.0016], ["Ga", 0.3346, 0.6669, 0.0003], ["Ga", 0.3313, 0.1669, 0.0013], ["Ga", 0.4949, 0.4927, 0.0006], ["Ga", 0.6654, 0.8381, 0.0008], ["Ga", 0.4895, 0.9931, 0.9988], ["Ga", 0.6565, 0.3236, 0.9987], ["Ga", 0.8322, 0.6651, 0.9982], ["Ga", 0.8304, 0.1695, 0.9961], ["N", 0.1656, 0.6666, 0.0127], ["N", 0.3306, 0.9994, 0.0149], ["N", 0.1643, 0.168, 0.0139], ["N", 0.331, 0.4997, 0.0147], ["N", 0.4967, 0.833, 0.0144], ["N", 0.498, 0.3311, 0.0154], ["N", 0.664, 0.6664, 0.0116], ["N", 0.8306, 0.0049, 0.0143], ["N", 0.6607, 0.1589, 0.0123], ["N", 0.8263, 0.4966, 0.0135], ["N", 0.9931, 0.8302, 0.0147], ["N", 0.994, 0.3318, 0.0142], ["Ga", 0.1668, 0.6666, 0.0562], ["Ga", 0.3339, 0.0001, 0.0569], ["Ga", 0.1668, 0.167, 0.0568], ["Ga", 0.3333, 0.5002, 0.0569], ["Ga", 0.4996, 0.834, 0.0567], ["Ga", 0.5005, 0.333, 0.0571], ["Ga", 0.667, 0.6667, 0.0557], ["Ga", 0.8329, 0.0018, 0.0565], ["Ga", 0.6663, 0.1652, 0.0555], ["Ga", 0.8317, 0.4995, 0.0561], ["Ga", 0.9987, 0.8323, 0.0568], ["Ga", 0.9982, 0.3322, 0.0566], ["N", 0.0, 0.5, 0.0706], ["N", 0.1667, 0.8333, 0.0706], ["N", 0.0, 0.0, 0.0706], ["N", 0.1667, 0.3333, 0.0706], ["N", 0.3333, 0.6667, 0.0706], ["N", 0.3333, 0.1667, 0.0706], ["N", 0.5, 0.5, 0.0706], ["N", 0.6667, 0.8333, 0.0706], ["N", 0.5, 0.0, 0.0706], ["N", 0.6667, 0.3333, 0.0706], ["N", 0.8333, 0.6667, 0.0706], ["N", 0.8333, 0.1667, 0.0706], ["Ga", 0.0, 0.5, 0.1133], ["Ga", 0.1667, 0.8333, 0.1133], ["Ga", 0.0, 0.0, 0.1133], ["Ga", 0.1667, 0.3333, 0.1133], ["Ga", 0.3333, 0.6667, 0.1133], ["Ga", 0.3333, 0.1667, 0.1133], ["Ga", 0.5, 0.5, 0.1133], ["Ga", 0.6667, 0.8333, 0.1133], ["Ga", 0.5, 0.0, 0.1133], ["Ga", 0.6667, 0.3333, 0.1133], ["Ga", 0.8333, 0.6667, 0.1133], ["Ga", 0.8333, 0.1667, 0.1133], ["N", 0.1667, 0.6667, 0.1273], ["N", 0.3333, 1.0, 0.1273], ["N", 0.1667, 0.1667, 0.1273], ["N", 0.3333, 0.5, 0.1273], ["N", 0.5, 0.8333, 0.1273], ["N", 0.5, 0.3333, 0.1273], ["N", 0.6667, 0.6667, 0.1273], ["N", 0.8333, 1.0, 0.1273], ["N", 0.6667, 0.1667, 0.1273], ["N", 0.8333, 0.5, 0.1273], ["N", 0.0, 0.8333, 0.1273], ["N", 1.0, 0.3333, 0.1273], ["Ga", 0.1667, 0.6667, 0.17], ["Ga", 0.3333, 1.0, 0.17], ["Ga", 0.1667, 0.1667, 0.17], ["Ga", 0.3333, 0.5, 0.17], ["Ga", 0.5, 0.8333, 0.17], ["Ga", 0.5, 0.3333, 0.17], ["Ga", 0.6667, 0.6667, 0.17], ["Ga", 0.8333, 1.0, 0.17], ["Ga", 0.6667, 0.1667, 0.17], ["Ga", 0.8333, 0.5, 0.17], ["Ga", 0.0, 0.8333, 0.17], ["Ga", 1.0, 0.3333, 0.17], ["N", 0.0, 0.5, 0.1839], ["N", 0.1667, 0.8333, 0.1839], ["N", 0.0, 0.0, 0.1839], ["N", 0.1667, 0.3333, 0.1839], ["N", 0.3333, 0.6667, 0.1839], ["N", 0.3333, 0.1667, 0.1839], ["N", 0.5, 0.5, 0.1839], ["N", 0.6667, 0.8333, 0.1839], ["N", 0.5, 0.0, 0.1839], ["N", 0.6667, 0.3333, 0.1839], ["N", 0.8333, 0.6667, 0.1839], ["N", 0.8333, 0.1667, 0.1839], ["Ga", 0.0, 0.5, 0.2266], ["Ga", 0.1667, 0.8333, 0.2266], ["Ga", 0.0, 0.0, 0.2266], ["Ga", 0.1667, 0.3333, 0.2266], ["Ga", 0.3333, 0.6667, 0.2266], ["Ga", 0.3333, 0.1667, 0.2266], ["Ga", 0.5, 0.5, 0.2266], ["Ga", 0.6667, 0.8333, 0.2266], ["Ga", 0.5, 0.0, 0.2266], ["Ga", 0.6667, 0.3333, 0.2266], ["Ga", 0.8333, 0.6667, 0.2266], ["Ga", 0.8333, 0.1667, 0.2266], ["N", 0.1667, 0.6667, 0.2406], ["N", 0.3333, 1.0, 0.2406], ["N", 0.1667, 0.1667, 0.2406], ["N", 0.3333, 0.5, 0.2406], ["N", 0.5, 0.8333, 0.2406], ["N", 0.5, 0.3333, 0.2406], ["N", 0.6667, 0.6667, 0.2406], ["N", 0.8333, 1.0, 0.2406], ["N", 0.6667, 0.1667, 0.2406], ["N", 0.8333, 0.5, 0.2406], ["N", 0.0, 0.8333, 0.2406], ["N", 1.0, 0.3333, 0.2406], ["H", 0.3333, 1.0, 0.2628], ["H", 0.1667, 0.1667, 0.2628], ["H", 0.3333, 0.5, 0.2628], ["H", 0.5, 0.8333, 0.2628], ["H", 0.6667, 0.6667, 0.2628], ["H", 0.6667, 0.1667, 0.2628], ["H", 0.8333, 0.5, 0.2628], ["H", 0.0, 0.8333, 0.2628], ["H", 1.0, 0.3333, 0.2628], ["O", 0.5888, 0.1716, 0.7631], ["Al", 0.6859, 0.97, 0.8267], ["Al", 0.0884, 0.0858, 0.8507], ["O", 0.0479, 0.3953, 0.8039], ["O", 0.3377, 0.4857, 0.9104], ["O", 0.7961, 0.4179, 0.7967], ["O", 0.1603, 0.9172, 0.7719], ["O", 0.6389, 0.0407, 0.9127], ["O", 0.5516, 0.3443, 0.697], ["O", 0.8567, 0.9214, 0.9151], ["O", 0.7149, 0.6669, 0.6969], ["O", 0.3478, 0.1622, 0.9616], ["O", 0.0184, 0.7108, 0.8218], ["O", 0.9284, 0.4057, 0.8534], ["N", 0.7897, 0.4034, 0.909], ["O", 0.3788, 0.8974, 0.7474], ["N", 0.6499, 0.3181, 0.9575], ["O", 0.6134, 0.5309, 0.7983], ["Al", 0.8164, 0.482, 0.9463], ["O", 0.032, 0.6041, 0.7643], ["Al", 0.0099, 0.3565, 0.9429], ["O", 0.1751, 0.5221, 0.7122], ["O", 0.0036, 0.0966, 0.7663], ["Sc", 0.9683, 0.1799, 0.7313], ["Al", 0.6902, 0.4825, 0.89], ["O", 0.6874, 0.5074, 0.747], ["Al", 0.7242, 0.1902, 0.7397], ["Al", 0.5328, 0.176, 0.682], ["Al", 0.4776, 0.9931, 0.7762], ["O", 0.7472, 0.0462, 0.7446], ["O", 0.0167, 0.0324, 0.6497], ["O", 0.1945, 0.8486, 0.6508], ["Sc", 0.5398, 0.6673, 0.6824], ["Al", 0.0293, 0.5411, 0.7269], ["Al", 0.8298, 0.0078, 0.9439], ["O", 0.8902, 0.7729, 0.7777], ["Sc", 0.8738, 0.8547, 0.6783], ["Al", 0.9907, 0.1671, 0.6664], ["O", 0.0007, 0.2997, 0.6904], ["O", 0.0507, 0.2267, 0.8559], ["O", 0.3839, 0.2428, 0.7899], ["Al", 0.6997, 0.2103, 0.9295], ["O", 0.7858, 0.9179, 0.8019], ["N", 0.1187, 0.0704, 0.8123], ["O", 0.9678, 0.4778, 0.9605], ["Al", 0.6841, 0.9041, 0.7693], ["O", 0.0637, 0.9018, 0.6938], ["O", 0.3158, 0.6413, 0.657], ["Al", 0.275, 0.4692, 0.7331], ["O", 0.4398, 0.9465, 0.9576], ["O", 0.6909, 0.8398, 0.654], ["O", 0.9664, 0.9901, 0.9627], ["O", 0.1615, 0.3762, 0.9615], ["Al", 0.955, 0.9585, 0.7911], ["O", 0.495, 0.5052, 0.6519], ["Al", 0.3305, 0.4932, 0.9476], ["O", 0.2816, 0.5001, 0.7706], ["O", 0.7886, 0.1486, 0.8251], ["Al", 0.295, 0.0598, 0.8861], ["O", 0.6393, 0.7458, 0.7545], ["Al", 0.9391, 0.4223, 0.7786], ["Sc", 0.0174, 0.6819, 0.6734], ["Al", 0.4853, 0.3052, 0.9398], ["O", 0.7112, 0.6614, 0.8898], ["O", 0.662, 0.2915, 0.6527], ["O", 0.4009, 0.4985, 0.706], ["Al", 0.9571, 0.4719, 0.8889], ["Sc", 0.3858, 0.3502, 0.6782], ["O", 0.8528, 0.6541, 0.957], ["Al", 0.2638, 0.0558, 0.7982], ["O", 0.28, 0.405, 0.8228], ["O", 0.256, 0.9095, 0.8605], ["O", 0.6658, 0.8843, 0.9613], ["O", 0.4513, 0.5266, 0.8624], ["Al", 0.5201, 0.5892, 0.8975], ["O", 0.2611, 0.1877, 0.8696], ["Al", 0.3561, 0.8626, 0.8347], ["Sc", 0.3591, 0.8371, 0.6818], ["Sc", 0.2457, 0.3757, 0.8725], ["O", 0.4341, 0.1393, 0.9134], ["O", 0.6776, 0.1729, 0.7013], ["O", 0.8825, 0.0362, 0.6949], ["Sc", 0.6036, 0.3543, 0.7769], ["O", 0.1705, 0.3308, 0.6534], ["Sc", 0.8493, 0.5153, 0.8348], ["Al", 0.215, 0.0006, 0.6712], ["O", 0.1811, 0.9585, 0.9142], ["Al", 0.2404, 0.5311, 0.806], ["O", 0.9786, 0.6369, 0.8777], ["O", 0.8811, 0.7109, 0.6502], ["Al", 0.5062, 0.8352, 0.9423], ["N", 0.9926, 0.9072, 0.8648], ["O", 0.5223, 0.8301, 0.6971], ["O", 0.8378, 0.1611, 0.6495], ["Al", 0.0335, 0.7456, 0.784], ["O", 0.5236, 0.7656, 0.9074], ["N", 0.3592, 0.0295, 0.6957], ["Sc", 0.2278, 0.909, 0.7302], ["O", 0.3812, 0.6671, 0.9602], ["O", 0.5399, 0.4317, 0.911], ["Al", 0.1529, 0.4739, 0.673], ["Al", 0.7023, 0.5084, 0.7088], ["O", 0.1587, 0.8707, 0.9624], ["O", 0.2816, 0.6885, 0.8226], ["Al", 0.0645, 0.7961, 0.8575], ["Al", 0.8226, 0.8446, 0.88], ["O", 0.52, 0.9279, 0.8513], ["Sc", 0.1938, 0.2642, 0.7823], ["O", 0.6582, 0.4395, 0.8525], ["N", 0.8484, 0.1852, 0.9525], ["O", 0.4473, 0.4414, 0.9619], ["Sc", 0.4822, 0.4327, 0.8299], ["O", 0.377, 0.9916, 0.8074], ["O", 0.5185, 0.9978, 0.6546], ["O", 0.0574, 0.4136, 0.9071], ["O", 0.8714, 0.516, 0.7024], ["O", 0.1431, 0.7221, 0.7086], ["Al", 0.5991, 0.9194, 0.884], ["Al", 0.7077, 0.6527, 0.7695], ["Sc", 0.8449, 0.3389, 0.675], ["Sc", 0.9968, 0.861, 0.9355], ["N", 0.9062, 0.3406, 0.7431], ["O", 0.1878, 0.2856, 0.7363], ["O", 0.7253, 0.909, 0.862], ["O", 0.3178, 0.167, 0.6523], ["Al", 0.9476, 0.2775, 0.835], ["Al", 0.3137, 0.0046, 0.9428], ["O", 0.5701, 0.9243, 0.7936], ["Sc", 0.6823, 0.997, 0.68], ["N", 0.0178, 0.5065, 0.6544]]}, "definitions": "The barrier for holes is the channel's valence edge less the insulator's, and that for electrons is the insulator's conduction edge less the channel's. By our own rule, the glass's valence edge passes over one filled level for every 20 anions, which in oxides usually puts it 0.2 to 0.7 eV under the highest, and with nitrogen can put it further. Its conduction edge passes over up to as many empty levels that are spread over fewer than ten atoms.", "run_times": ["r²SCAN and HSE06 on the channel's crystal (4 atoms): 11 s on 16 vCPUs (Intel Xeon).", "melt, quench and vibrations of the glass with PET-MAD, 6 runs (119 atoms): 2,479 to 2,746 s each on 4 vCPUs (AMD EPYC).", "r²SCAN relaxation of the glass in the DFT code, 6 runs (119 atoms): 122 to 340 s each on 16 vCPUs (AMD EPYC, Intel Xeon).", "levels of the glass in the DFT code, once with HSE06 and twice with dielectric-dependent PBE0, 6 runs (119 atoms): 233 to 469 s each on 16 vCPUs (AMD EPYC, Intel Xeon).", "melt and quench of the insulator on the channel with PET-MAD, 10 runs (298 atoms): 1,016 to 2,719 s each on 16 vCPUs (AMD EPYC, Intel Xeon).", "r²SCAN relaxation of the stack in the DFT code, 10 runs (388 atoms): 263 to 767 s each on 16 vCPUs (AMD EPYC, Intel Xeon)."]}